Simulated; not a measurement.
{"formula": "PbBiO2Cl", "space_group": "Cmcm", "property": "orbital make-up of the electronic states", "method": {"name": "r²SCAN, with Löwdin's projections of the states", "program": "our DFT code", "known_error": "In our tests on 61 crystals, our DFT code and VASP agreed within 0.05 eV on a centre and 1 point on a share nine times in ten, but another choice of orbitals often changes a share by 10 to 60% of itself, and typically moves a centre by 0.1 eV, or by 0.3 for an early metal's d and 0.7 for a metal's p."}, "notes": ["Our DFT code projects the states on free atoms' orbitals, made orthogonal by Löwdin's method, and our own script averages over energy, so counts and shares are approximate.", "A shell's centre is the mean energy of the middle 80% of its filled states, over all its element's atoms, and its marks are the means around their 10% and 90% points. Its count includes its share of the bonds, so a formally empty shell has one too.", "What a shell has below the lowest energy that is counted, as in the 2s bands of N, O and F, is left out, so its count can be short.", "Energies are from the valence-band top, and states are counted down to −12 eV, or −17 for Pb 6s and Bi 6s. A shell may have gaps between its marks, so its centre is a mean and needn't be a level. Weight in a distant band can pull a mark far out, and the centre too.", "The shares of the highest filled and the lowest empty state are means over any states that are degenerate with them. Those within 0.3 eV can differ, since a flatter band nearby can outweigh that state.", "The rest of the states lies in shells that aren't named, such as most elements' outer s, or in no orbital, as between the atoms.", "These states are calculated without spin–orbit coupling, which would split Bi 6p and Pb 6p.", "The remaining notes are on the crystal's structure and ground state.", "With spin–orbit coupling a gap in r²SCAN is usually too narrow, so it needn't be nearer the real one than the gap without."], "values": {"filled_shells": {"Pb 6s": {"electrons_per_atom": 1.9, "centre_eV": -5.36, "lower_mark_eV": -7.2, "upper_mark_eV": -0.4}, "Pb 6p": {"electrons_per_atom": 1.0, "centre_eV": -2.74, "lower_mark_eV": -4.3, "upper_mark_eV": -0.9}, "Bi 6s": {"electrons_per_atom": 1.7, "centre_eV": -8.37, "lower_mark_eV": -10.0, "upper_mark_eV": -1.4}, "Bi 6p": {"electrons_per_atom": 1.4, "centre_eV": -3.23, "lower_mark_eV": -4.6, "upper_mark_eV": -1.2}, "O 2p": {"electrons_per_atom": 4.9, "centre_eV": -2.45, "lower_mark_eV": -5.7, "upper_mark_eV": -0.7}, "Cl 3p": {"electrons_per_atom": 5.6, "centre_eV": -1.8, "lower_mark_eV": -3.2, "upper_mark_eV": -0.9}}, "shares_within_0.3_eV_of_the_valence_band_top_percent": {"O 2p": 49, "Cl 3p": 20, "Pb 6s": 18, "Bi 6s": 4, "Pb 6p": 4, "Bi 6p": 2, "the rest": 2}, "shares_within_0.3_eV_of_the_conduction_band_bottom_percent": {"Pb 6p": 39, "Bi 6p": 35, "O 2p": 4, "Bi 6s": 2, "Cl 3p": 1, "Pb 6s": 1, "the rest": 18}, "shares_of_the_highest_filled_state_percent": {"O 2p": 41, "Cl 3p": 31, "Pb 6s": 20, "Pb 6p": 4, "Bi 6s": 3, "Bi 6p": 1, "the rest": 1}, "shares_of_the_lowest_empty_state_percent": {"Pb 6p": 41, "Bi 6p": 36, "Bi 6s": 1, "O 2p": 1, "the rest": 20}}, "structure": {"cell": {"a": 5.649, "b": 12.501, "c": 5.592}, "sites": [["Pb", "4c", 0, 0.1064, 0.25], ["Bi", "4c", 0, 0.4118, 0.25], ["O", "8e", 0.2634, 0, 0], ["Cl", "4c", 0, 0.7549, 0.25]], "relaxed_in": "r²SCAN", "starting_structure": "a measured one from the Crystallography Open Database"}, "ground_state": {"method": "r²SCAN", "program": "our DFT code", "energy_above_hull_meV_per_atom": 0, "magnetic_order": "none"}, "notes_on_the_results": {"notes": ["The remaining notes are on the crystal's structure and ground state.", "Without spin–orbit coupling, a wide gap in r²SCAN of an oxide of Bi is typically within about 10% of the measured edge of absorption."]}, "run_times": {"this_property": ["Our DFT code, r²SCAN single point with density of states (10 atoms, 5×5×5 k-mesh, 1,210-point k-mesh for the density of states): 16 s on 16 vCPUs (AMD EPYC)."]}}